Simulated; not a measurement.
{"formula": "Pd6ZnSb", "space_group": "P4/mmm", "property": "orbital make-up of the electronic states", "method": {"name": "r²SCAN, with Löwdin's projections of the states", "program": "our DFT code", "known_error": "In our tests on 61 crystals, our DFT code and VASP agreed within 0.05 eV on a centre and 1 point on a share nine times in ten, but another choice of orbitals often changes a share by 10 to 60% of itself, and typically moves a centre by 0.1 eV, or by 0.3 for an early metal's d and 0.7 for a metal's p."}, "notes": ["Our DFT code projects the states on free atoms' orbitals, made orthogonal by Löwdin's method, and our own script averages over energy, so counts and shares are approximate.", "A shell's centre is the mean energy of the middle 80% of its filled states, over all its element's atoms, and its marks are the means around their 10% and 90% points. Its count includes its share of the bonds, so a formally empty shell has one too.", "In our tests against measurement (in arXiv:1505.05245 and arXiv:2007.11150), r²SCAN put the d states of Zn and Cd 1.6 to 3.2 eV too high.", "Energies are from the Fermi level, and states are counted down to −12 eV, or −17 for Zn 3d, Sb 5s and Sb 5p. A shell may have gaps between its marks, so its centre is a mean and needn't be a level. Weight in a distant band can pull a mark far out, and the centre too.", "Densities of states are of both spins, and are converged to about 5%, except beside narrow peaks and in dips. Those at the Fermi level are averaged over about 0.1 eV, so beside a steep edge they take in its tail.", "The rest of the states lies in shells that aren't named, such as most elements' outer s, or in no orbital, as between the atoms. Most metals' empty p shells aren't projected on, so their neighbours' counts and shares take in part of that weight.", "These states are calculated without spin–orbit coupling, which would split Sb 5p."], "caution": "The crystal's structure or ground state is in some doubt; see the notes after the results.", "structure": {"cell": {"a": 3.967, "c": 7.81}, "sites": [["Pd", "1a", 0, 0, 0], ["Pd", "1b", 0, 0, 0.5], ["Pd", "4i", 0, 0.5, 0.2428], ["Zn", "1c", 0.5, 0.5, 0], ["Sb", "1d", 0.5, 0.5, 0.5]], "relaxed_in": "r²SCAN", "starting_structure": "a calculated one, made by putting other elements into a structure from the Materials Project or the Crystallography Open Database and relaxing it with the learned potential PET-OMat"}, "values": {"filled_shells": {"Pd 4d": {"electrons_per_atom": 9.4, "centre_eV": -2.63, "lower_mark_eV": -4.7, "upper_mark_eV": -0.8}, "Zn 3d": {"electrons_per_atom": 10.0, "centre_eV": -6.84, "lower_mark_eV": -6.9, "upper_mark_eV": -6.3}, "Sb 5s": {"electrons_per_atom": 1.6, "centre_eV": -9.56, "lower_mark_eV": -11.4, "upper_mark_eV": -1.0}, "Sb 5p": {"electrons_per_atom": 3.0, "centre_eV": -4.8, "lower_mark_eV": -6.4, "upper_mark_eV": -1.5}}, "states_at_the_fermi_level_per_eV_per_atom": 0.71, "mean_states_per_eV_per_atom_in_ranges_from_the_fermi_level": {"−1.5 to 0 eV": 1.28, "−0.3 to 0 eV": 0.94, "0 to 0.3 eV": 0.41, "0 to 1.5 eV": 0.32}, "shares_at_the_fermi_level_percent": {"Pd 4d": 78, "Sb 5p": 5, "Sb 5s": 1, "the rest": 15}, "states_at_the_fermi_level_per_eV_per_atom_of_its_element": {"Pd 4d": 0.74, "Zn 3d": 0.01, "Sb 5s": 0.068, "Sb 5p": 0.3}}, "ground_state": {"method": "r²SCAN", "program": "our DFT code", "energy_above_hull_meV_per_atom": 37, "magnetic_order": "none"}, "notes_on_the_results": {"notes": ["Within 1.5 eV of the Fermi level the density of states, per eV and atom and averaged over about 0.1 eV, is highest (1.96) at the lower end of that range. Within 1.5 eV of the Fermi level it is lowest (0.15) at +0.45 eV.", "The remaining notes are on the crystal's structure and ground state.", "Another structure of this formula, one from Alexandria in space group P4/mmm too but with its atoms arranged differently, lies 6 meV per atom below the crystal."]}, "run_times": {"this_property": ["Our DFT code, r²SCAN single point with density of states (8 atoms, 405 k-points, 2,601-point k-mesh for the density of states): 15 s on 16 vCPUs (AMD EPYC)."]}}